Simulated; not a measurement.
{"formula": "La2InSn2", "space_group": "P4/mbm", "property": "plasma frequency and Fermi velocity", "method": {"name": "r²SCAN", "program": "The DFT code and BoltzTraP2 26.3.1", "known_error": "In our tests on 28 metals, its plasma frequencies missed the measured ones by 13% in the median and were mostly too high, most of all in the magnets Fe and FeSn, at 1.7 and 2.6 times the measured."}, "notes": ["BoltzTraP2 interpolated the bands from 469 irreducible k-points. The sums over the Fermi surface are at 300 K, without spin–orbit coupling. The plasma frequency is Drude's, unscreened. All electrons are taken to have one mean free path λ, which isn't calculated. Correlations that make electrons heavier are left out."], "caution": "The crystal's structure or ground state is in some doubt; see the notes after the results.", "structure": {"cell": {"a": 8.044, "c": 4.719}, "sites": [["La", "4g", 0.1769, 0.6769, 0], ["In", "2b", 0, 0, 0.5], ["Sn", "4h", 0.3729, 0.8729, 0.5]], "relaxed_in": "r²SCAN", "starting_structure": "a calculated one from the Alexandria database"}, "values": {"plasma_frequency_eV": 3.01, "rms_fermi_velocity_1e5_m_per_s": 4.39, "resistivity_times_mean_free_path_1e-16_ohm_m2": 24.7, "lowest_plasma_frequency_eV": 2.75, "highest_plasma_frequency_eV": 3.46, "resistivity_times_mean_free_path_along_best_axis_1e-16_ohm_m2": 18.2, "resistivity_times_mean_free_path_along_worst_axis_1e-16_ohm_m2": 30.0}, "ground_state": {"method": "r²SCAN", "program": "dft", "energy_above_hull_meV_per_atom": 51, "magnetic_order": "none"}, "notes_on_the_results": {"notes": ["The plasma frequency is 2.75 eV in the ab plane and 3.46 along c, with a root mean square of 3.01. On their own k-mesh, these sums have 0.55 states per eV and atom at the Fermi level.", "The resistivity times λ is 30.0 × 10⁻¹⁶ Ω m² in the ab plane and 18.2 along c, with a harmonic mean of 24.7.", "The remaining notes are on the crystal's structure and ground state.", "Learned potentials relaxed some other structures of this formula and put them higher, and DFT didn't calculate them, so one may still be lower."]}, "run_times": {"this_property": ["r²SCAN single point with band energies (10 atoms, 160 k-points, bands at 36 k-points): 34 s on 4 vCPUs (AMD EPYC).", "r²SCAN single point with band energies, 6 runs (10 atoms, 160 k-points): from 13 s (bands at 80 k-points) to 27 s (bands at 320 k-points) on 16 vCPUs (AMD EPYC), summing to 2.1 min.", "BoltzTraP2, band interpolation and Boltzmann transport, 4 runs (10 atoms, 6 bands): from 4 s (80 irreducible k-points) to 5 s (469 irreducible k-points) on 4 vCPUs (AMD EPYC), summing to 18 s.", "Together these used 37 vCPU-minutes."]}}